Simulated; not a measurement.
{"formula": "Ni2AgZn9", "space_group": "P4/mmm", "property": "optical response and colour of a metal", "method": {"name": "r²SCAN", "program": "dft", "known_error": "In our tests on 21 metals, its reflectance near 633 nm missed the measured one by 4 percentage points in the median, but by 19 to 28 in copper, TiN and AuAl₂, and in an earlier test by 38 in VN."}, "notes": ["The spectrum is that of independent particles, without local fields or spin–orbit coupling. The free electrons' damping isn't calculated, but taken as 0.1 eV. The transitions between bands are smeared by 0.1 eV, and their lifetimes, which would smooth peaks and dips, are left out.", "A reflectance is a flat surface's at normal incidence, and the colour is that of its mirror reflection in daylight. They and ε are means over polarisations. The film is free-standing and has that mean ε, and the sunlight is AM1.5G. The sphere is far smaller than the wavelength, and a value for a range is a mean over photon energy. The dip is the lowest clear local minimum from 390 to 750 nm, and its place is only rough.", "The lowest plasmon is taken as the first energy at which ε₁ rises through zero with an ε₂ under 2, or under 5 if that zero is sharp. The strongest peak of energy loss can lie far higher. Over 8 eV ε₁ often grazes zero, so the plasmon can be many eV wide, and another zero could have counted. Its energy hasn't been tested against measurement."], "values": {"unscreened_plasma_energy_of_free_electrons_eV": 7.69, "least_unscreened_plasma_energy_over_polarisations_eV": 7.31, "polarisation_of_plasmon_and_onset": "none, as they are those of the mean ε", "lowest_plasmon_eV": 12.57, "interband_onset_eV": null, "reflectance_percent": {"450 nm": 63, "550 nm": 58, "633 nm": 64, "650 nm": 64}, "permittivity_at_633_nm": {"ε1": -9.1, "ε2": 18}, "dip_in_reflectance": {"wavelength_nm": 550, "reflectance_percent": 58}, "interband_ε2": {"0.5 eV": 47, "0.75 eV": 14, "1 eV": 9.3, "1.25 eV": 7.7, "1.5 eV": 15, "2 eV": 17, "3 eV": 13, "5 eV": 5.0}, "plasmonic_quality_−ε1/ε2_at_633_nm": 0.49, "colour_CIELAB": {"L*": 82, "a*": 4, "b*": -3, "C*": 5}, "sunlight_absorbed_by_an_opaque_piece_percent": 28, "daylight_through_a_10_nm_film_percent": 23, "width_of_hyperbolic_range_eV": 0.0, "absorption_of_a_small_sphere_in_water_um2_per_um3": {"400 to 700 nm": 14, "700 to 1350 nm": 4.4}, "mean_interband_ε2_from_800_to_2500_nm": 14}, "structure": {"cell": {"a": 3.765, "c": 11.265}, "sites": [["Ni", "2g", 0, 0, 0.3409], ["Ag", "1a", 0, 0, 0], ["Zn", "1c", 0.5, 0.5, 0], ["Zn", "2e", 0, 0.5, 0.5], ["Zn", "2h", 0.5, 0.5, 0.3402], ["Zn", "4i", 0, 0.5, 0.1825]], "relaxed_in": "r²SCAN", "starting_structure": "a calculated one from the Alexandria database"}, "ground_state": {"method": "r²SCAN", "program": "dft", "energy_above_hull_meV_per_atom": 57, "magnetic_order": "none"}, "notes_on_the_results": {"notes": ["The free electrons' plasma energy is 7.69 eV (7.9 across c and 7.3 along c). With the transitions between bands, the lowest plasmon lies at 12.57 eV, where the mean ε₁ rises through zero and ε₂, with the free electrons' part, is 1.1.", "Up to 8 eV, the mean ε₂ of the transitions between bands has a local peak of 19 at 2.5 eV. It is already over 1 at 0.3 eV, the lowest energy that is looked at, so no onset is given. A clear window, in which it stays under 1 just above the plasmon, is looked for only where the plasmon lies under 5 eV.", "The absorption of a small sphere of it in water has no strong, clear peak between 0.5 and 5 eV, but rises to 88 μm² per μm³ by 5 eV. The sphere's plasmon needs ε₁ near −3.5 and a small ε₂."]}, "run_times": {"this_property": ["r²SCAN single point with independent-particle optics (12 atoms, 384 k-points, 192-point k-mesh for the optics, 145 bands, k·p interpolation between the k-points): 92 s on 4 vCPUs (AMD EPYC)."]}}